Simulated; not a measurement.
{"formula": "C14H18Cl2N6O6", "space_group": "P-1", "property": "refractive index and optical absorption", "method": {"name": "r²SCAN+rVV10 by independent particles, moved to HSE06's gap, without excitons, local fields, phonons or spin–orbit coupling", "program": "dft", "known_error": "In our tests on three crystals of molecules or rare-gas atoms the refractive index was 6 to 9% too high, partly because their relaxed cells are denser than the measured ones."}, "notes": ["Local fields, which are strong in a molecule or a molecular ion, would lower the index most along its bonds, and can halve the birefringence, though they hardly changed a carbonate's.", "The onsets rest on HSE06's gap, which is too narrow in such crystals, and leave out excitons, which lower a real edge and so take back much of that error, or reverse it. In our two tests, that gap lay 0.3 and 0.4 eV above the measured edge of absorption.", "Coordinates of k are in the reciprocal axes of the conventional cell.", "The remaining notes are on the crystal's structure and ground state.", "In a crystal of molecules, the gap in r²SCAN+rVV10 was typically 35 to 45% narrower than by G₀W₀ in our tests."], "values": {"refractive_index_at_long_wavelengths": 1.71, "electronic_permittivity": 2.93, "refractive_index_at_589_nm": 1.75, "refractive_index_at_589_nm_by_polarisation": {"at 52° from a": 1.49, "at 39° from c": 1.86, "at 31° from b": 1.86}, "birefringence_at_long_wavelengths": 0.34, "birefringence_at_589_nm": 0.372, "abbe_number": 28, "onset_of_direct_absorption_at_1_per_μm_eV": 4.45, "onset_above_band_gap_eV": 0.07, "onset_of_direct_absorption_at_10_per_μm_eV": 4.64, "direct_absorption_at_589_nm_per_μm": 0, "efficiency_of_an_ideal_solar_cell_0.5_μm_thick_by_direct_absorption_percent": 0.0}, "structure": {"cell": {"a": 4.949, "b": 8.434, "c": 10.684, "alpha": 81.01, "beta": 88.53, "gamma": 87.71}, "sites": [["C", "2i", 0.0005, 0.3084, 0.1585], ["C", "2i", 0.0856, 0.0122, 0.5553], ["C", "2i", 0.1025, 0.4579, 0.3085], ["C", "2i", 0.2143, 0.5913, 0.8829], ["C", "2i", 0.2511, 0.4585, 0.8186], ["C", "2i", 0.2972, 0.8804, 0.5872], ["C", "2i", 0.4853, 0.2136, 0.7974], ["H", "2i", 0.0397, 0.9823, 0.3594], ["H", "2i", 0.185, 0.1273, 0.5378], ["H", "2i", 0.2145, 0.5751, 0.449], ["H", "2i", 0.3406, 0.6108, 0.9595], ["H", "2i", 0.31, 0.1396, 0.8198], ["H", "2i", 0.3336, 0.8484, 0.1618], ["H", "2i", 0.4072, 0.3978, 0.4332], ["H", "2i", 0.4035, 0.1881, 0.3], ["H", "2i", 0.4906, 0.7553, 0.3049], ["O", "2i", 0.3158, 0.7602, 0.5357], ["O", "2i", 0.4553, 0.3562, 0.8558], ["O", "2i", 0.4615, 0.9067, 0.6761], ["N", "2i", 0.0961, 0.4318, 0.726], ["N", "2i", 0.1607, 0.3261, 0.2528], ["N", "2i", 0.2535, 0.4781, 0.4058], ["Cl", "2i", 0.075, 0.1424, 0.0843]], "relaxed_in": "r²SCAN+rVV10", "starting_structure": "a measured one from the Crystallography Open Database"}, "ground_state": {"method": "r²SCAN+rVV10", "program": "dft", "energy_above_hull_meV_per_atom": 219, "magnetic_order": "none"}, "notes_on_the_results": {"notes": ["Every transition is moved up by 0.82 eV, which makes the least direct gap 4.41 eV, as in HSE06. The band gap in HSE06 is 4.38 eV, and without phonons nothing is absorbed between the two.", "The transition across r²SCAN+rVV10's least direct gap, at a point near k = (−0.49, 0.33, 0.04), is weak: its Kane energy 2|p|²/m is 0.07 eV, as a mean over polarisations. The first transition at that point whose mean Kane energy is 1 eV or more lies 0.84 eV higher.", "Some polarisation reaches 1 per μm at 4.42 eV, and at 5.03 eV all of them do, a spread of 0.61 eV. The first polarisation lies at 38° from a and the last at 48° from a, 84° apart.", "Up to 11 eV, the mean ε₂, smoothed by 0.1 eV, has 6 peaks, of which the lowest in energy and the most prominent are 1.8 at 5.2 eV, 2.2 at 5.9 eV, 3.0 at 6.8 eV and 1.5 at 7.8 eV."]}, "run_times": {"this_property": ["HSE06 single point with band energies (46 atoms, 12 k-points, bands at 6 k-points): 23 s on 16 vCPUs (AMD EPYC).", "r²SCAN+rVV10 single point with independent-particle optics (46 atoms, 48 k-points, 12-point k-mesh for the optics, 186 bands, k·p interpolation between the k-points): 30 s on 16 vCPUs (AMD EPYC).", "r²SCAN+rVV10 single point with independent-particle optics (46 atoms, 48 k-points, 1 k-point for the optics, 69 empty bands): 24 s on 16 vCPUs (AMD EPYC).", "Together these used 21 vCPU-minutes."]}}